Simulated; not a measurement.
{"formula": "Ba2VN3", "space_group": "Cmce", "property": "electronic permittivity and Born charges", "method": {"name": "HSE06 perturbation theory, with the ions held, on the structure from r²SCAN", "program": "dft", "known_error": "In our tests of HSE06 on 19 crystals without moments, the electronic permittivity was typically 2% from the measured one, and at worst 35% too low."}, "notes": ["Those differ slightly, which adds to the error of any difference between the runs, and can by itself fail a check.", "The indices and the reflectance, at normal incidence, hold well below the gap and above the vibrations, and the polarisability is by Clausius and Mossotti's relation. A single permittivity is a mean over directions, and the single index and the reflectance follow from the mean electronic permittivity. The principal indices are listed lowest first, and the birefringence is their spread.", "Tensors have x along a and y in the plane of a and b, and a Born tensor is that of the atom at its site's listed position, with a row for each direction of the field. An element's sites are numbered in the structure's order.", "The structure's stability wasn't tested in HSE06.", "The remaining notes are on the crystal's structure and ground state.", "The gap in r²SCAN is typically 20 to 30% too narrow, by our tests."], "caution": "Some of these results are doubtful; see the notes after them.", "structure": {"cell": {"a": 5.885, "b": 11.576, "c": 12.998}, "sites": [["Ba", "8f", 0, 0.0558, 0.1456], ["Ba", "8f", 0, 0.1411, 0.5775], ["V", "8f", 0, 0.245, 0.3321], ["N", "8e", 0.25, 0.277, 0.25], ["N", "8f", 0, 0.0961, 0.3658], ["N", "8f", 0, 0.1665, 0.9426]], "relaxed_in": "r²SCAN", "starting_structure": "a calculated one from the Materials Project"}, "values": {"electronic_permittivity": 6.0, "refractive_index": 2.45, "principal_refractive_indices": [2.377, 2.478, 2.491], "birefringence": 0.114, "reflectance_below_the_gap": 0.177, "electronic_polarisability_Å3_per_formula_unit": 16.5, "electronic_permittivity_tensor": [[6.21, 0, 0], [0, 5.65, 0], [0, 0, 6.14]], "born_charges_e": [{"site": "Ba1", "mean": 2.83, "tensor": [[2.67, 0, 0], [0, 3.08, 0.36], [0, 0, 2.73]]}, {"site": "Ba2", "mean": 2.59, "tensor": [[2.28, 0, 0], [0, 2.38, -0.27], [0, -0.31, 3.12]]}, {"site": "V", "mean": 3.91, "tensor": [[4.78, 0, 0], [0, 3.16, 0.54], [0, -0.07, 3.78]]}, {"site": "N1", "mean": -3.31, "tensor": [[-5.54, 0, 2.56], [0, -1.28, 0], [1.97, 0, -3.12]]}, {"site": "N2", "mean": -2.89, "tensor": [[-2.07, 0, 0], [0, -4.27, 0.63], [0, 0.94, -2.34]]}, {"site": "N3", "mean": -3.12, "tensor": [[-2.11, 0, 0], [0, -3.08, 1.26], [0, 1.33, -4.17]]}]}, "ground_state": {"method": "r²SCAN", "program": "dft", "energy_above_hull_meV_per_atom": 0, "magnetic_order": "none"}, "notes_on_the_results": {"notes": ["The field's k-mesh was a little too coarse. So HSE06's response is corrected by two thirds of the change that r²SCAN shows from that mesh to a converged one, since HSE06's electronic permittivity changed by about that share in our tests. Uncorrected, the mean electronic permittivity is 5.90.", "The remaining notes are on the crystal's structure and ground state.", "Learned potentials relaxed some other structures of this formula and put them higher, and DFT didn't calculate them, so one may still be lower."]}, "run_times": {"this_property": ["HSE06 single point (24 atoms, 12 k-points): 24 s on 16 vCPUs (AMD EPYC).", "HSE06 DFPT permittivity and Born charges with their ground state (24 atoms, 12 k-points): 15 min on 32 vCPUs (AMD EPYC).", "r²SCAN DFPT permittivity and Born charges with their ground state (24 atoms, 12 k-points): 90 s on 16 vCPUs (AMD EPYC).", "r²SCAN DFPT permittivity and Born charges with their ground state (24 atoms, 48 k-points, further k-points of its own for the field's response): 66 s on 16 vCPUs (AMD EPYC).", "Together these used 8.6 vCPU-hours."]}}